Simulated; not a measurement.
{"formula": "Sc2Pt3Al5", "space_group": "Cmc2_1", "property": "relaxed structure and formation energy", "method": {"name": "r²SCAN", "program": "dft", "known_error": "On alloys and other crystals with few anions or none in our tests, it missed measured formation enthalpies by 0.05 eV per atom and volumes by 1.5% on average. Its competing phases and elements may have used any of our builds. Put on one zero, their energies agreed within 0.13 meV per atom in nine of ten, but about one magnetic run in fifty ended in another state."}, "notes": ["A learned potential took the relaxation's first steps, and DFT finished it. No distortion of lower symmetry was looked for, except any that an order of spins or orbitals brings, so the crystal may be unstable against one.", "The values with spin–orbit coupling rest on a further run, with no atom moved. All the others leave it out.", "The hull is built from a list of measured and predicted phases of these elements, in the same method. Most of those were relaxed by a learned potential and then loosely by DFT, which in a few left the potential's cell as it was.", "In our tests the cohesive energies of 22 transition metals missed by 0.4 eV per atom on average, and a compound carries its elements' errors in proportion.", "The states at the Fermi level are averaged over about 0.1 eV.", "A label such as Sc1 counts that element's sites, in the structure's order.", "The formation energy is relative to hcp Sc (ferromagnetic in r²SCAN, unlike the real metal; the moments lower that metal by about 40 meV per Sc atom), fcc Pt and fcc Al.", "Our list of phases has no other structure of this formula, so none was compared."], "values": {"formation_energy_eV_per_atom": -1.064, "energy_above_hull_meV_per_atom": 29, "cohesive_energy_eV_per_atom": 5.37, "band_gap_eV": 0.0, "states_at_fermi_level_per_eV_per_atom": 0.42, "unenhanced_sommerfeld_coefficient_mJ_per_K2_per_mol_of_atoms": 0.99, "density_g_per_cm3": 7.97, "volume_Å3_per_atom": 16.87, "magnetic_order": "none", "formation_energy_with_spin_orbit_eV_per_atom": -1.06, "band_gap_with_spin_orbit_eV": 0.0, "states_at_fermi_level_with_spin_orbit_per_eV_per_atom": 0.41, "dimensions_of_bonding": 3, "is_polar": true, "nearest_neighbours_Å": {"Pt–Al": 2.48, "Sc–Pt": 2.71, "Sc–Al": 2.93}, "neighbours": {"Sc1": "5 Pt (1 at 2.71, 2 at 2.87 and 2 at 3.03 Å), 8 Al at 2.96 to 3.34 Å and 2 Sc at 3.39 Å", "Sc2": "10 Al at 2.93 to 3.26 Å and 5 Pt (2 at 2.99, 2 at 3.23 and 1 at 3.39 Å)", "Pt1": "6 Al at 2.53 to 2.73 Å and 3 Sc (1 at 2.71 and 2 at 2.99 Å)", "Pt2": "7 Al at 2.48 to 2.56 Å and 3 Sc (2 at 3.23 and 1 at 3.39 Å)", "Pt3": "5 Al at 2.52 to 2.58 Å and 4 Sc (2 at 2.87 and 2 at 3.03 Å)", "Al1": "3 Pt (2 at 2.52 and 1 at 2.55 Å), 5 Al (1 at 2.80, 2 at 3.14 and 2 at 3.17 Å) and 4 Sc (2 at 3.04, 1 at 3.05 and 1 at 3.08 Å)", "Al2": "4 Pt (1 at 2.52, 1 at 2.53 and 2 at 2.56 Å), 5 Al (1 at 2.69, 2 at 2.98 and 2 at 3.08 Å) and 3 Sc (2 at 3.02 and 1 at 3.19 Å)", "Al3": "3 Pt (1 at 2.48 and 2 at 2.51 Å), 4 Al (1 at 2.69, 1 at 2.80 and 2 at 2.98 Å) and 3 Sc (2 at 2.93 and 1 at 3.16 Å)", "Al4": "4 Pt (1 at 2.52, 1 at 2.58 and 2 at 2.73 Å), 5 Al (1 at 2.82, 2 at 3.08 and 2 at 3.17 Å) and 3 Sc (1 at 3.26 and 2 at 3.34 Å)", "Al5": "4 Pt (2 at 2.54, 1 at 2.56 and 1 at 2.57 Å), 3 Al (1 at 2.82 and 2 at 3.14 Å) and 5 Sc (2 at 2.96, 1 at 3.09 and 2 at 3.13 Å)"}, "lowest_mixture_of_other_formulas": [{"formula": "Sc2Pt6Al15", "space_group": "Cmcm", "share_of_atoms": 0.493, "formation_energy_eV_per_atom": -0.96, "structure_is_from": "OQMD"}, {"formula": "ScPtAl", "space_group": "Pnma", "share_of_atoms": 0.471, "formation_energy_eV_per_atom": -1.232, "structure_is_by_analogy": true}, {"formula": "Pt2Al3", "space_group": "P-3m1", "share_of_atoms": 0.036, "formation_energy_eV_per_atom": -1.083, "structure_is_from": "the Materials Project"}], "energy_above_that_mixture_meV_per_atom": 29}, "structure": {"cell": {"a": 4.211, "b": 24.535, "c": 6.531}, "sites": [["Sc", "4a", 0, 0.0186, 0], ["Sc", "4a", 0, 0.3258, 0.0447], ["Pt", "4a", 0, 0.1068, 0.7495], ["Pt", "4a", 0, 0.274, 0.5634], ["Pt", "4a", 0, 0.4522, 0.7779], ["Al", "4a", 0, 0.0998, 0.3596], ["Al", "4a", 0, 0.206, 0.8533], ["Al", "4a", 0, 0.2111, 0.2653], ["Al", "4a", 0, 0.3755, 0.5079], ["Al", "4a", 0, 0.4471, 0.17]], "relaxed_in": "r²SCAN", "before_relaxation": {"source": "a calculated one from the Alexandria database", "space_group": "Cmc2_1", "cell": {"a": 4.234, "b": 24.692, "c": 6.539}, "sites": [["Sc", "4a", 0, 0.0178, 0], ["Sc", "4a", 0, 0.3257, 0.0368], ["Pt", "4a", 0, 0.1065, 0.7481], ["Pt", "4a", 0, 0.2737, 0.552], ["Pt", "4a", 0, 0.4524, 0.7776], ["Al", "4a", 0, 0.1005, 0.3541], ["Al", "4a", 0, 0.2062, 0.842], ["Al", "4a", 0, 0.2098, 0.2557], ["Al", "4a", 0, 0.3756, 0.5076], ["Al", "4a", 0, 0.4471, 0.1721]]}}, "notes_on_the_results": {"notes": ["No lower state came from starting with parallel or opposed spins."]}, "run_times": {"relaxation_and_ground_state": ["The learned potential PET-MAD, first guess at the structure, which DFT may not use (20 atoms): 13 s on 4 vCPUs (AMD EPYC).", "r²SCAN single point, 10 runs (20 atoms): from 25 s (36 k-points, spin-polarised) to 4.0 min (336 k-points) on 4 vCPUs, summing to 14 min.", "r²SCAN single point (40 atoms, 96 k-points, spin-polarised, light settings): 84 s on 16 vCPUs (Intel Xeon 6975P-C).", "r²SCAN single point (40 atoms, 60 k-points, spin-polarised, light settings): 5 s on one H100 GPU.", "r²SCAN relaxation (20 atoms, 120 k-points, 6 steps): 80 s on 4 vCPUs (Intel Xeon 6975P-C).", "r²SCAN relaxation (20 atoms, 336 k-points, 4 steps): 33 s on 16 vCPUs (AMD EPYC).", "r²SCAN single point with band energies (20 atoms, 144 k-points, bands at 125 k-points): 30 s on 16 vCPUs (AMD EPYC).", "r²SCAN single point with density of states (20 atoms, 100 k-points, 800-point k-mesh for the density of states): 14 s on 16 vCPUs (AMD EPYC).", "r²SCAN+SOC single point with density of states (20 atoms, 100 k-points, 800-point k-mesh for the density of states): 2.5 min on 16 vCPUs (Intel Xeon).", "Together these used 2.4 vCPU-hours and 5 s of an H100."]}}